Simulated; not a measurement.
{"fragment": "cyclo[CCHCHCHCHCH]", "formula": "C6H5", "face": "Mo(321)", "about": "Part of a network of reactions for the thermal atomic layer deposition of Mo on itself. The slab was cut from the crystal at rev-vdW-DF2's lattice (a = 3.149 Å), and is 8.2 Å thick, with its lowest 45% of atoms held. It has narrow (110) terraces, between close-packed steps. In rev-vdW-DF2's tests of this slab with Cl, CO and an adatom, a finer k-mesh than the energies' moved an energy of adsorption by up to 0.02 eV (0.9%), a wider cell (where the site was the same) by 0.010 eV (0.5%), and more held layers by 0.007 eV (0.4%), where the percentages are of those energies' mean size.", "method": "Plane-wave PAW DFT. rev-vdW-DF2 made the structures and vibrations, from starts that learned potentials proposed, and r²SCAN+rVV10, optB88-vdW and RPBE are single points on those structures. optB88-vdW is close kin to rev-vdW-DF2, so their agreement shows little, and RPBE has no dispersion, so it binds large fragments too weakly. A star marks what is adsorbed. Each fragment is alone in its cell on a clean face, where a film that grows is crowded and rough. Energies are electronic, with no zero-point energy unless they say so. The slab is Mo66, with its lowest 30 atoms held, in a cell of 1.11 nm² by 25 Å, with a dipole correction. Its k-mesh is 2×2 shifted for structures and 3×3 for energies, which are extrapolated from a Gaussian smearing of 0.2 eV. Each energy had a search for lower electronic states. rev-vdW-DF2's also tested for a magnet, and the other methods have spin only where it found one. Free molecules and solids were relaxed in rev-vdW-DF2 too, in cells and meshes of their own, and each method has one cutoff for them and the slab. Atoms count as bonded within 1.22 times the sum of their covalent radii plus 0.1 Å, and hollows of different stacking aren't told apart. Wavenumbers are with the slab held still, so by the reduced mass the stretch of a bond to one of its atoms is too low, by up to about half where that atom is much the lighter.", "search": "The learned potential PET-MAD relaxed 112 starts, which were made by docking it at random sites. It then tried 96 changes to the lowest. Another learned potential relaxed 144 more starts. DFT relaxed 5 of the proposed structures.", "known_errors": ["Against 9 binding energies of H, O and small molecules on Ru, Rh and Ir, derived from measurements, the mean absolute error was 0.33 eV (29% of the mean size) in rev-vdW-DF2, 0.49 (43%) in r²SCAN+rVV10, 0.33 (29%) in optB88-vdW and 0.29 (25%) in RPBE. In rev-vdW-DF2, all of them were too strong. RPBE's error is mostly that of NH₃ and two alkanes, which it binds too weakly or not at all. In rev-vdW-DF2, 7 differences between them of over 0.2 eV (0.61 on average) were 25% off, and 100% had the right sign. So rev-vdW-DF2 missed our pass mark (0.2 eV and 25%, with differences under 50% off and 85% right in sign). Trends between faces are barely tested. No measured case had a halogen, a precursor or a large ligand, or was on Mo or a compound.", "A random 75 early fragments were searched again, about three times as hard and from another seed. In rev-vdW-DF2 that found a state over 0.1 eV lower (3% of a mean formation energy) in 6 of them, by at most 0.8 eV. The larger ones among them had had about 50 to 65 starts on PET-MAD, where later ones have 112."], "first_starts_that_became_something_else_on_PET-MAD": {"cyclo[CCCHCHCHCH]* + H*": 1, "cyclo[CCHCHCCHCH]* + H*": 1}, "formation_energy_eV": {"reaction": "6 CH4(g) → cyclo[CCHCHCHCHCH]* + 9.5 H2(g)", "rev-vdW-DF2": 4.46, "r²SCAN+rVV10": 5.12, "optB88-vdW": 4.64, "RPBE": 6.72, "range": "2.26 eV, 43% of their mean size (0.66 eV without RPBE)", "signs": "agree"}, "in_rev-vdW-DF2": {"bonded": "C to 3 Mo; C to 1 Mo (×3); C to 2 Mo (×2); H to 1 Mo", "bonds_to_the_slab_Å": {"C1–Mo(s)": [2.15, 2.48, 2.56], "C2–Mo(s)": [2.41], "C4–Mo(s)": [2.25], "C6–Mo(s)": [2.45, 2.48], "C8–Mo(s)": [2.19], "C10–Mo(s)": [2.31, 2.49], "H11–Mo(s)": [2.02]}, "own_bonds_Å": {"C1–C2": 1.45, "C2–C4": 1.42, "C4–C6": 1.45, "C6–C8": 1.47, "C1–C10": 1.49, "C8–C10": 1.48, "C10–H11": 1.15}, "bader_charge_e": -1.43, "bader_charges_e": {"C1": -0.5, "C2": -0.17, "C4": -0.17, "C6": -0.23, "C8": -0.2, "C10": -0.28}, "work_function_eV": {"clean": 4.45, "with_it": 4.04}, "d_band_centre_of_the_bonded_atoms_when_clean_eV": -0.2, "largest_move_of_a_slab_atom_Å": 0.14, "wavenumbers_cm-1": "142 156 190 234 263 315 398 458 522 560 580 691 723 803 809 821 878 901 938 992 1074 1092 1165 1216 1298 1313 1351 1376 2377 3009 3030 3049 3076", "poses_and_their_eV_above_it_on_the_structures_mesh": [["C to 3 Mo; C to 1 Mo (×3); C to 2 Mo (×2); H to 1 Mo", 0.0], ["C to 2 Mo; C to 1 Mo (×5)", 0.09], ["C to 3 Mo; C to 2 Mo (×3); C to 1 Mo (×2)", 0.39], ["C to 3 Mo (×2); C to 1 Mo (×2); C to 2 Mo (×2)", 0.49], ["C to 3 Mo (×2); C to 1 Mo (×4); H to 1 Mo", 0.64]], "structure_Å": "C1 0.00 0.00 0.55; C2 0.09 -1.20 1.37; H3 1.07 -1.67 1.51; C4 -1.01 -1.63 2.16; H5 -0.90 -2.43 2.89; C6 -2.25 -0.88 2.08; H7 -3.03 -1.20 2.78; C8 -2.25 0.53 1.67; H9 -2.71 1.27 2.32; C10 -1.13 0.95 0.79; H11 -0.78 1.99 1.12; Mo(s) -1.56 0.47 -1.43; Mo(s) 0.45 -1.41 -1.43; Mo(s) 1.44 0.99 -0.70; Mo(s) -1.66 -2.26 0.10; Mo(s) -3.56 -0.27 0.10; Mo(s) -0.63 2.91 -0.68"}, "run_times": ["a search for a fragment's poses with the learned potential PET-MAD (77 atoms): 728 s on 16 vCPUs (Intel Xeon).", "relaxations with a learned potential, and not DFT (77 atoms): 20 s on one shared H100.", "rev-vdW-DF2 relaxation of a slab, 6 runs (66 to 77 atoms): 29 to 344 s each on 16 vCPUs (AMD EPYC, Intel Xeon).", "rev-vdW-DF2 single point on a slab, with a search for lower electronic states, 4 runs (66 to 77 atoms): 16 to 434 s each on 16 vCPUs (AMD EPYC).", "r²SCAN+rVV10 single point on a slab, with a search for lower electronic states, 2 runs (66 to 77 atoms): 117 to 450 s each on 16 vCPUs (AMD EPYC, Intel Xeon).", "optB88-vdW single point on a slab, with a search for lower electronic states, 2 runs (66 to 77 atoms): 36 to 52 s each on 16 vCPUs (AMD EPYC).", "RPBE single point on a slab, with a search for lower electronic states, 2 runs (66 to 77 atoms): 34 to 45 s each on 16 vCPUs (AMD EPYC).", "rev-vdW-DF2 force constants of an adsorbate by finite differences in the DFT code, 2 runs (77 atoms): 1,185 to 3,406 s each on 16 vCPUs (Intel Xeon)."]}